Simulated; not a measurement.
{"case": "Al in place of Si at the interface of NiSi(100) on Si(111)", "method": "The results below are calculated by density functional theory, and not measured. Each follows the name of its functional. The learned potential PET-MAD relaxed 254 starting structures. From its lowest and displacements of the best, r²SCAN in our DFT code (PAW, 500 eV, Gaussian smearing of 0.1 eV) relaxed 23 to 0.02 eV/Å on a shifted 3×2 k-mesh, and gave the listed sites' values on 6×4. The slab has a dipole correction. Its two ends are held, at the distance that PET-MAD's relaxation or else the clean cell gave, unless r²SCAN's stress across it was over 0.3 GPa and so reset that. HSE06, also in our DFT code, ran on the whole cell at r²SCAN's structures. Its value is its difference from r²SCAN on 3×2, added to r²SCAN's. Taking that on 2×1 instead moves the energies and shifts that are given by up to 0.04 eV. For 5 of HSE06's sites our DFT code warned that a state with a gap or unpaired electrons might lie lower, which wasn't pursued. Band edges are the bulk crystal's in the same functional, placed in the cell by the potential at its atoms. For the lower density, only each region's lowest site, and any undistorted rival of a distorted one, were relaxed again by r²SCAN in a wider cell, with spin where they had it and values on 3×3. The meshes leave a change of under about 0.03 eV between the densities unresolved. A site has spin only where a moment is given. Nothing has spin–orbit coupling.", "check_against_measurements": "This method failed its check against measurements: r²SCAN missed 14 segregation and partition energies at silicides and germanides by 0.46 eV (root mean square), against 0.28 eV for guessing zero, though nearly all of those rest on one study each and about half weren't at equilibrium. Its shifts at the lowest site missed 22 measured changes in the effective barrier, mostly at unknown densities of dopant, by 0.26 eV, against 0.29 eV for guessing no change, and had the right sign for only 11 of the 15 that were 0.1 eV or more. No measurement tested the segregation energy from the semiconductor's interior, which site is lowest, the barriers themselves, or any value in HSE06 or at the lower density.", "numerical_checks": "In 24 cases at contacts, r²SCAN single points in VASP came within 0.08 eV of our DFT code's for one segregation energy each and any shift, and a finer k-mesh moved those by up to 0.04 eV. A longer search found no lower site for that energy but for a form of Se in Si that only a dense sheet can take. A slab thinner by a fifth moved four dopants' energies at one contact by up to 0.07 eV from the semiconductor's interior and 0.13 eV from the metal's.", "limits": "This is one ordered interface at 0 K, with one dopant atom in each cell. It has no steps, dislocations, vacancies, clusters or second phases, which can dominate a real sample, and nothing tests whether so much of the dopant would dissolve.", "interface": "Calculated figures here are r²SCAN's, unless another method is named. NiSi (MnP type, space group Pnma, with a = 5.11, b = 3.35 and c = 5.57 Å before straining) is laid with its (100) face on Si(111), and its [0 0 1] direction along the semiconductor's [1 −1 0]. The semiconductor has r²SCAN's own lattice, and the contact is strained to fit it, by +3.7% along that direction and −0.4% across it. That leaves it under a mean tension of 3.4 GPa, which a relaxed film lacks. That stress lowers a dopant's energy inside the contact by about 0.11 eV for each 5 Å³ that it adds, and does the opposite for one that shrinks the crystal. This orientation was picked because it fits a small cell, and needn't be the one in which a real film grows. The Si ends in a plane of 4 Si (a whole one has 6). The next plane has 6 Ni, and the one over it 4 Si. The bonds from the semiconductor to the contact, up to 1.2 times the sum of the covalent radii, are 22 Si–Ni of 2.15 to 2.81 Å and 8 Si–Si of 2.48 to 2.66 Å. The slab has 29 Å of the semiconductor under 15 Å of the contact. The contact's far face is held on the strained crystal's sites, and is bare. Hydrogen closes every bond of the semiconductor's far face. The learned potential PET-MAD searched over where each crystal ends and how the two lie, with single atoms of Ni and Si added or removed, and r²SCAN relaxed 10 of its lowest structures. The lowest of those was taken. Short anneals with that potential then found no lower arrangement of the same atoms. The search may have missed a lower structure, and kept only abrupt ones, so any mixing or further reaction of the two crystals is left out. The structure wasn't compared with a measured one.", "definitions": "The segregation energy is that of the cell with Al on the lowest site found at the interface, less that with it on the lowest found in one side's interior, both in place of Si. It is negative where the dopant prefers the interface, which reaches from about 3.6 Å under the boundary to 3.5 Å over it. The boundary is the height at which Si, below, meets NiSi. The energies in sites count from that lowest site at the interface. Every cell is neutral and has one dopant, so in an interior too the dopants form a sheet. Its carriers can pass to the other side, 1 to 2 nm away, so that reference isn't a bulk crystal's at a set Fermi level. The shift is the doped cell's barrier for electrons less the clean cell's, from the electrostatic potential at the deep atoms of each side, so that it includes any band bending in the first 1 to 2 nm. The barrier for holes changes by as much the other way. A barrier lies between the Fermi level and a band edge of bulk Si, and is negative where the Fermi level is in that band. Al was also tried in place of Ni or as an interstitial, with DFT only where the potential put that near the lowest. Sites that replace different atoms are compared at the chemical potentials that the crystals Si and NiSi set.", "warnings": ["In r²SCAN the fit leaves NiSi under a mean tension of 3.4 GPa, which can move a misfitting dopant's energy there by tenths of an eV from a relaxed film's.", "Some of these results are doubtful; see the notes after them."], "dopant_density_in_1e14_per_cm2": 1.3, "segregation_energy_eV": {"from the interior of Si": {"r2SCAN": -1.54, "HSE06": -1.79}, "from the interior of NiSi": {"r2SCAN": -0.41, "HSE06": -0.44}}, "electron_barrier_shift_eV": {"r2SCAN": 0.04, "HSE06": 0.02}, "lowest_site_at_the_interface": {"relaxed_in": "r2SCAN", "place": "the second atomic layer of NiSi", "sort": "in place of Si", "height_over_the_boundary_A": 1.4, "neighbours": "5 Ni at 2.37 to 2.63 Å and 2 Si at 2.56 to 2.68 Å", "replaces_atom": 118}, "partition_energy_eV": {"inside NiSi less inside Si": {"r2SCAN": -1.13, "HSE06": -1.34}}, "barriers_eV": {"r2SCAN": {"clean": {"for electrons": 0.28, "for holes": 0.49}, "doped": {"for electrons": 0.32, "for holes": 0.45}}, "HSE06": {"clean": {"for electrons": 0.46, "for holes": 0.69}, "doped": {"for electrons": 0.48, "for holes": 0.67}}}, "at_a_lower_density_in_r2SCAN": {"dopant_density_in_1e14_per_cm2": 0.65, "segregation_energy_eV": {"from the interior of Si": -1.47, "from the interior of NiSi": -0.41}, "electron_barrier_shift_eV": 0.02, "neighbours_at_the_interface": "5 Ni at 2.37 to 2.63 Å and 2 Si at 2.55 to 2.68 Å"}, "sites": [{"relaxed_in": "r2SCAN", "place": "the interior of Si", "sort": "in place of Si", "height_over_the_boundary_A": -15.9, "neighbours": "4 Si at 2.42 to 2.43 Å", "replaces_atom": 51, "counts_as_the_interface": false, "energy_eV": {"r2SCAN": 1.54, "HSE06": 1.79}, "raises_the_upper_ends_levels_against_the_lowers_by_eV": {"r2SCAN": -0.54}}, {"relaxed_in": "r2SCAN", "place": "the sixth atomic layer of Si", "sort": "in place of Si", "height_over_the_boundary_A": -7.2, "neighbours": "4 Si at 2.42 to 2.44 Å", "replaces_atom": 65, "counts_as_the_interface": false, "energy_eV": {"r2SCAN": 1.31}, "raises_the_upper_ends_levels_against_the_lowers_by_eV": {"r2SCAN": -0.49}}, {"relaxed_in": "r2SCAN", "place": "the third atomic layer of Si", "sort": "in place of Si", "height_over_the_boundary_A": -3.3, "neighbours": "4 Si at 2.41 to 2.49 Å", "replaces_atom": 107, "counts_as_the_interface": true, "energy_eV": {"r2SCAN": 0.88, "HSE06": 0.99}, "electron_barrier_shift_eV": {"r2SCAN": 0.31, "HSE06": 0.35}}, {"relaxed_in": "r2SCAN", "place": "the second atomic layer of Si", "sort": "in place of Si", "height_over_the_boundary_A": -1.2, "neighbours": "3 Ni at 2.26 to 2.73 Å and 2 Si at 2.40 to 2.63 Å", "replaces_atom": 112, "counts_as_the_interface": true, "energy_eV": {"r2SCAN": 0.21}, "electron_barrier_shift_eV": {"r2SCAN": 0.11}}, {"relaxed_in": "r2SCAN", "place": "the first atomic layer of Si", "sort": "in place of Si", "height_over_the_boundary_A": -0.6, "neighbours": "2 Ni at 2.44 Å and 5 Si at 2.45 to 2.75 Å", "replaces_atom": 109, "counts_as_the_interface": true, "energy_eV": {"r2SCAN": 0.44}, "electron_barrier_shift_eV": {"r2SCAN": 0.01}}, {"relaxed_in": "r2SCAN", "place": "the second atomic layer of NiSi", "sort": "in place of Si", "height_over_the_boundary_A": 1.4, "neighbours": "5 Ni at 2.39 to 2.44 Å and 2 Si at 2.58 to 2.67 Å", "replaces_atom": 128, "counts_as_the_interface": true, "energy_eV": {"r2SCAN": 0.31}, "electron_barrier_shift_eV": {"r2SCAN": 0.01}}, {"relaxed_in": "r2SCAN", "place": "the second atomic layer of NiSi", "sort": "in place of Si", "height_over_the_boundary_A": 1.4, "neighbours": "5 Ni at 2.37 to 2.63 Å and 2 Si at 2.56 to 2.68 Å", "replaces_atom": 118, "counts_as_the_interface": true, "energy_eV": {"r2SCAN": 0.0, "HSE06": 0.0}, "electron_barrier_shift_eV": {"r2SCAN": 0.04, "HSE06": 0.02}}, {"relaxed_in": "r2SCAN", "place": "the third atomic layer of NiSi", "sort": "in place of Si", "height_over_the_boundary_A": 1.9, "neighbours": "5 Ni at 2.43 to 2.64 Å and 3 Si at 2.54 to 2.74 Å", "replaces_atom": 129, "counts_as_the_interface": true, "energy_eV": {"r2SCAN": 0.08, "HSE06": 0.12}, "electron_barrier_shift_eV": {"r2SCAN": 0.03, "HSE06": 0.02}}, {"relaxed_in": "r2SCAN", "place": "the interior of NiSi", "sort": "in place of Si", "height_over_the_boundary_A": 9.0, "neighbours": "6 Ni at 2.38 to 2.49 Å and 2 Si at 2.67 to 2.68 Å", "replaces_atom": 169, "counts_as_the_interface": false, "energy_eV": {"r2SCAN": 0.41, "HSE06": 0.44}}], "change_in_an_electrons_potential_energy": {"about": "In r²SCAN, with the dopant on that lowest site: the median over the other atoms in slices of 4 Å, against the deep atoms of Si.", "height_over_the_boundary_A": [-29, -26, -23, -19, -14, -10, -6, -2, 2, 6, 10, 14], "eV": [0.0, 0.0, 0.0, 0.0, 0.0, 0.0, 0.0, 0.01, -0.01, -0.03, -0.04, -0.04]}, "structures": {"about": "Cartesian positions in Å, both relaxed in r²SCAN. The doped one has the lowest site at the interface, and began from PET-MAD's relaxed structure. Atoms count from 1.", "cell": [[0.0, 6.6678, 0.0], [-11.5489, 0.0, 0.0], [0.0, 0.0, 59.4635]], "boundary_z": 37.25, "held_atoms": [1, 2, 8, 9, 15, 16, 22, 23, 29, 30, 36, 37, 43, 44, 45, 46, 47, 48, 172, 176, 177, 178, 188, 192, 193, 194, 204, 208, 209, 210, 220, 224, 225, 226], "clean": ["Si -1.926 3.336 7.995", "Si -0.001 4.447 8.755", "Si 0.000 4.446 11.110", "Si -9.624 5.557 11.896", "Si -9.624 5.556 14.252", "Si -7.699 -0.001 15.038", "Si -7.698 -0.002 17.395", "Si -3.851 0.001 7.995", "Si -1.926 1.113 8.755", "Si -1.925 1.112 11.109", "Si 0.000 2.223 11.896", "Si 0.001 2.222 14.252", "Si -9.623 3.333 15.038", "Si -9.623 3.333 17.395", "Si -9.625 3.336 7.995", "Si -7.700 4.447 8.755", "Si -7.699 4.446 11.110", "Si -5.774 5.557 11.896", "Si -5.774 5.556 14.252", "Si -3.849 -0.001 15.038", "Si -3.848 -0.001 17.395", "Si -0.001 0.001 7.995", "Si -9.625 1.113 8.754", "Si -9.624 1.112 11.109", "Si -7.699 2.223 11.896", "Si -7.699 2.222 14.253", "Si -5.774 3.333 15.038", "Si -5.773 3.333 17.395", "Si -5.776 3.336 7.995", "Si -3.851 4.446 8.755", "Si -3.850 4.446 11.110", "Si -1.925 5.557 11.896", "Si -1.924 5.556 14.253", "Si 0.001 -0.001 15.039", "Si 0.001 -0.001 17.396", "Si -7.700 0.001 7.995", "Si -5.776 1.113 8.754", "Si -5.775 1.112 11.109", "Si -3.850 2.223 11.896", "Si -3.849 2.222 14.252", "Si -1.924 3.333 15.038", "Si -1.923 3.332 17.395", "H -1.925 3.336 6.500", "H -3.851 0.001 6.500", "H -9.625 3.336 6.500", "H -0.001 0.001 6.500", "H -5.775 3.336 6.500", "H -7.700 0.001 6.500", "Si -5.773 1.109 18.181", "Si -5.772 1.109 20.538", "Si -3.848 2.220 21.323", "Si -3.848 2.220 23.680", "Si -1.922 3.327 24.465", "Si -1.921 3.324 26.821", "Si 0.000 4.438 27.602", "Si -0.004 4.434 29.955", "Si -9.640 5.555 30.729", "Si -7.698 4.443 18.182", "Si -7.697 4.443 20.540", "Si -5.771 5.554 21.324", "Si -5.770 5.553 23.682", "Si -3.845 -0.002 24.468", "Si -3.843 -0.001 26.825", "Si -1.919 1.106 27.626", "Si -1.918 1.105 29.992", "Si -11.525 2.216 30.754", "Si -1.923 1.110 18.182", "Si -1.922 1.109 20.540", "Si 0.003 2.220 21.324", "Si 0.005 2.219 23.682", "Si -9.619 3.332 24.468", "Si -9.617 3.333 26.825", "Si -7.693 4.440 27.626", "Si -7.692 4.438 29.992", "Si -5.751 5.550 30.754", "Si -3.848 4.444 18.181", "Si -3.847 4.443 20.538", "Si -1.922 5.553 21.325", "Si -1.921 5.552 23.683", "Si 0.003 -0.003 24.470", "Si 0.004 -0.003 26.828", "Si -9.615 1.109 27.602", "Si -9.611 1.109 29.956", "Si -7.690 2.209 30.774", "Si -9.622 1.110 18.181", "Si -9.621 1.109 20.538", "Si -7.697 2.220 21.325", "Si -7.696 2.219 23.683", "Si -5.772 3.331 24.470", "Si -5.771 3.331 26.828", "Si -3.840 4.443 27.602", "Si -3.836 4.443 29.956", "Si -1.916 5.542 30.774", "Si 0.001 4.443 18.181", "Si 0.002 4.443 20.538", "Si -9.623 5.554 21.323", "Si -9.622 5.554 23.680", "Si -7.696 6.661 24.465", "Si -7.695 6.658 26.821", "Si -5.774 1.105 27.602", "Si -5.779 1.100 29.955", "Si -3.865 2.221 30.729", "Si -5.723 5.563 33.114", "Si -3.809 0.041 33.926", "Si -3.752 0.102 36.298", "Si -1.905 5.570 33.146", "Si -11.536 0.029 33.949", "Si -0.270 6.629 36.321", "Si -9.557 1.092 36.722", "Si -3.871 2.226 33.078", "Si -1.921 3.293 33.814", "Si -2.035 2.797 36.078", "Si -0.111 4.288 36.748", "Ni -4.299 2.377 37.747", "Ni -4.572 5.535 40.180", "Ni -4.883 6.060 42.744", "Ni -4.939 2.685 40.264", "Si -5.640 4.165 38.643", "Si -2.778 2.322 39.476", "Si -3.789 4.122 41.840", "Si -6.638 5.790 41.185", "Ni -4.554 2.147 42.814", "Ni -7.732 4.339 37.552", "Ni -7.701 0.414 38.001", "Ni -7.431 3.785 40.186", "Ni -7.772 4.379 42.744", "Ni -7.734 1.077 40.351", "Si -8.592 2.424 38.637", "Si -5.672 0.736 39.204", "Si -6.658 2.459 41.898", "Si -9.557 4.107 41.176", "Ni -7.460 0.475 42.821", "Si -11.497 2.229 33.114", "Si -9.583 3.375 33.926", "Si -9.526 3.436 36.298", "Si -7.679 2.236 33.146", "Si -5.762 3.363 33.949", "Si -6.045 3.295 36.321", "Si -3.783 4.426 36.722", "Si -9.645 5.560 33.078", "Si -7.696 6.626 33.814", "Si -7.810 6.131 36.078", "Si -5.885 0.954 36.748", "Ni -10.074 5.711 37.747", "Ni -10.347 2.201 40.180", "Ni -10.658 2.727 42.744", "Ni -10.714 6.019 40.264", "Si -11.414 0.832 38.643", "Si -8.553 5.656 39.475", "Si -9.564 0.789 41.840", "Si -0.864 2.457 41.185", "Ni -10.329 5.480 42.814", "Ni -1.957 1.005 37.552", "Ni -1.926 3.748 38.001", "Ni -1.656 0.451 40.186", "Ni -1.997 1.046 42.744", "Ni -1.960 4.411 40.351", "Si -2.818 5.757 38.637", "Si -11.446 4.070 39.204", "Si -0.883 5.793 41.898", "Si -3.782 0.774 41.176", "Ni -1.685 3.809 42.821", "Ni -7.444 3.816 45.297", "Ni -7.772 4.391 47.810", "Ni -7.776 1.056 45.346", "Si -8.560 2.419 43.704", "Si -5.678 0.750 44.392", "Si -6.656 2.450 46.931", "Si -9.545 4.122 46.233", "Ni -7.448 0.480 47.877", "Ni -7.434 3.799 50.319", "Ni -7.769 4.382 52.898", "Ni -7.778 1.063 50.393", "Si -8.561 2.415 48.752", "Si -5.670 0.744 49.481", "Si -6.653 2.451 52.013", "Si -9.540 4.118 51.316", "Ni -7.439 0.478 52.964", "Ni -4.559 5.482 45.276", "Ni -4.886 6.061 47.808", "Ni -4.886 2.722 45.352", "Si -5.673 4.082 43.699", "Si -2.786 2.410 44.392", "Si -3.771 4.124 46.928", "Si -6.659 5.791 46.233", "Ni -4.556 2.151 47.876", "Ni -4.547 5.467 50.323", "Ni -4.881 6.049 52.898", "Ni -4.890 2.730 50.392", "Si -5.669 4.084 48.750", "Si -2.783 2.410 49.483", "Si -3.766 4.118 52.013", "Si -6.653 5.785 51.316", "Ni -4.552 2.145 52.964", "Ni -10.333 2.148 45.276", "Ni -10.661 2.727 47.808", "Ni -10.661 6.056 45.352", "Si -11.448 0.748 43.699", "Si -8.561 5.744 44.392", "Si -9.546 0.790 46.928", "Si -0.884 2.457 46.233", "Ni -10.331 5.485 47.876", "Ni -10.322 2.133 50.323", "Ni -10.656 2.715 52.898", "Ni -10.665 6.064 50.392", "Si -11.443 0.750 48.750", "Si -8.557 5.744 49.483", "Si -9.540 0.784 52.013", "Si -0.879 2.451 51.316", "Ni -10.326 5.479 52.964", "Ni -1.670 0.482 45.297", "Ni -1.997 1.058 47.810", "Ni -2.001 4.390 45.346", "Si -2.786 5.753 43.704", "Si -11.452 4.084 44.392", "Si -0.882 5.784 46.931", "Si -3.770 0.788 46.233", "Ni -1.674 3.814 47.878", "Ni -1.659 0.465 50.319", "Ni -1.994 1.048 52.898", "Ni -2.004 4.397 50.393", "Si -2.786 5.749 48.752", "Si -11.445 4.078 49.481", "Si -0.879 5.785 52.013", "Si -3.766 0.784 51.316", "Ni -1.665 3.812 52.964"], "doped": ["Si -1.926 3.336 7.958", "Si -0.001 4.447 8.718", "Si -0.001 4.446 11.073", "Si -9.626 5.557 11.860", "Si -9.626 5.557 14.218", "Si -7.701 0.000 15.004", "Si -7.702 -0.001 17.362", "Si -3.851 0.001 7.958", "Si -1.926 1.113 8.717", "Si -1.926 1.112 11.073", "Si -0.002 2.223 11.860", "Si -0.002 2.223 14.218", "Si -9.626 3.334 15.004", "Si -9.626 3.333 17.362", "Si -9.625 3.336 7.958", "Si -7.700 4.447 8.718", "Si -7.701 4.446 11.073", "Si -5.776 5.557 11.860", "Si -5.776 5.557 14.218", "Si -3.852 0.000 15.004", "Si -3.852 0.000 17.362", "Si -0.001 0.001 7.958", "Si -9.625 1.113 8.717", "Si -9.626 1.112 11.073", "Si -7.701 2.223 11.860", "Si -7.701 2.223 14.218", "Si -5.777 3.334 15.004", "Si -5.777 3.334 17.362", "Si -5.775 3.336 7.958", "Si -3.851 4.446 8.718", "Si -3.851 4.446 11.073", "Si -1.926 5.557 11.860", "Si -1.927 5.557 14.218", "Si -0.002 0.000 15.004", "Si -0.003 0.000 17.362", "Si -7.700 0.001 7.958", "Si -5.776 1.113 8.717", "Si -5.776 1.112 11.073", "Si -3.851 2.223 11.860", "Si -3.852 2.223 14.218", "Si -1.927 3.334 15.004", "Si -1.927 3.333 17.362", "H -1.925 3.336 6.463", "H -3.851 0.001 6.463", "H -9.625 3.336 6.463", "H -0.001 0.001 6.463", "H -5.775 3.336 6.463", "H -7.700 0.001 6.463", "Si -5.777 1.110 18.148", "Si -5.778 1.110 20.506", "Si -3.854 2.222 21.292", "Si -3.855 2.222 23.649", "Si -1.929 3.328 24.436", "Si -1.929 3.326 26.793", "Si -0.008 4.440 27.576", "Si -0.013 4.434 29.931", "Si -9.649 5.557 30.705", "Si -7.702 4.444 18.149", "Si -7.702 4.444 20.508", "Si -5.777 5.555 21.293", "Si -5.777 5.555 23.651", "Si -3.852 0.000 24.436", "Si -3.852 0.002 26.793", "Si -1.928 1.106 27.597", "Si -1.929 1.103 29.964", "Si -11.541 2.215 30.729", "Si -1.927 1.110 18.150", "Si -1.928 1.110 20.508", "Si -0.002 2.221 21.293", "Si -0.002 2.221 23.652", "Si -9.626 3.333 24.438", "Si -9.626 3.334 26.797", "Si -7.703 4.441 27.597", "Si -7.702 4.440 29.963", "Si -5.761 5.552 30.726", "Si -3.852 4.445 18.148", "Si -3.852 4.445 20.506", "Si -1.927 5.554 21.294", "Si -1.928 5.554 23.653", "Si -0.004 -0.001 24.441", "Si -0.005 -0.002 26.800", "Si -9.624 1.111 27.577", "Si -9.622 1.111 29.933", "Si -7.699 2.210 30.747", "Si -9.626 1.110 18.148", "Si -9.627 1.110 20.506", "Si -7.702 2.221 21.294", "Si -7.703 2.220 23.653", "Si -5.779 3.333 24.440", "Si -5.779 3.334 26.799", "Si -3.848 4.447 27.572", "Si -3.845 4.449 29.925", "Si -1.923 5.541 30.753", "Si -0.003 4.444 18.148", "Si -0.003 4.444 20.506", "Si -9.628 5.555 21.292", "Si -9.629 5.555 23.650", "Si -7.704 6.663 24.436", "Si -7.705 6.660 26.793", "Si -5.783 1.106 27.572", "Si -5.788 1.102 29.926", "Si -3.875 2.228 30.693", "Si -5.734 5.562 33.085", "Si -3.819 0.053 33.872", "Si -3.760 0.127 36.232", "Si -1.913 5.562 33.128", "Si -11.545 0.025 33.937", "Si -0.301 6.598 36.311", "Si -9.566 1.090 36.738", "Si -3.885 2.238 33.038", "Si -1.938 3.284 33.812", "Si -2.164 2.750 36.071", "Si -0.137 4.271 36.730", "Ni -4.199 2.354 37.620", "Ni -4.504 5.587 40.255", "Ni -4.880 6.066 42.761", "Ni -4.924 2.691 40.277", "Al -5.640 4.329 38.601", "Si -2.800 2.316 39.456", "Si -3.784 4.121 41.851", "Si -6.615 5.769 41.165", "Ni -4.557 2.161 42.842", "Ni -7.831 4.343 37.486", "Ni -7.670 0.393 37.988", "Ni -7.451 3.774 40.199", "Ni -7.769 4.374 42.740", "Ni -7.726 1.068 40.339", "Si -8.555 2.424 38.624", "Si -5.644 0.756 39.199", "Si -6.652 2.453 41.891", "Si -9.563 4.101 41.169", "Ni -7.455 0.463 42.808", "Si -11.520 2.222 33.089", "Si -9.602 3.364 33.882", "Si -9.577 3.410 36.244", "Si -7.687 2.237 33.118", "Si -5.772 3.365 33.933", "Si -6.080 3.311 36.299", "Si -3.784 4.458 36.671", "Si -9.655 5.559 33.056", "Si -7.702 6.628 33.791", "Si -7.884 6.135 36.053", "Si -5.884 0.978 36.740", "Ni -10.093 5.709 37.736", "Ni -10.347 2.187 40.165", "Ni -10.661 2.718 42.735", "Ni -10.720 6.012 40.256", "Si -11.433 0.817 38.638", "Si -8.548 5.634 39.454", "Si -9.558 0.779 41.826", "Si -0.869 2.443 41.168", "Ni -10.329 5.475 42.807", "Ni -1.963 0.973 37.555", "Ni -1.923 3.722 37.982", "Ni -1.692 0.431 40.180", "Ni -1.987 1.054 42.751", "Ni -1.961 4.398 40.342", "Si -2.860 5.719 38.623", "Si -11.449 4.059 39.188", "Si -0.886 5.790 41.890", "Si -3.779 0.822 41.209", "Ni -1.677 3.803 42.817", "Ni -7.446 3.811 45.294", "Ni -7.773 4.390 47.810", "Ni -7.779 1.053 45.344", "Si -8.559 2.410 43.693", "Si -5.683 0.751 44.398", "Si -6.658 2.447 46.930", "Si -9.544 4.121 46.232", "Ni -7.449 0.477 47.879", "Ni -7.432 3.800 50.319", "Ni -7.768 4.382 52.898", "Ni -7.777 1.064 50.394", "Si -8.559 2.414 48.752", "Si -5.671 0.744 49.480", "Si -6.653 2.451 52.013", "Si -9.540 4.118 51.316", "Ni -7.439 0.478 52.964", "Ni -4.553 5.486 45.277", "Ni -4.887 6.062 47.808", "Ni -4.886 2.724 45.356", "Si -5.677 4.090 43.707", "Si -2.780 2.415 44.399", "Si -3.769 4.126 46.929", "Si -6.660 5.788 46.233", "Ni -4.556 2.151 47.876", "Ni -4.548 5.467 50.323", "Ni -4.881 6.049 52.898", "Ni -4.890 2.730 50.392", "Si -5.669 4.084 48.749", "Si -2.782 2.411 49.483", "Si -3.766 4.118 52.013", "Si -6.653 5.785 51.316", "Ni -4.552 2.145 52.964", "Ni -10.330 2.145 45.273", "Ni -10.658 2.728 47.809", "Ni -10.657 6.053 45.351", "Si -11.441 0.742 43.697", "Si -8.558 5.740 44.384", "Si -9.545 0.789 46.929", "Si -0.879 2.459 46.235", "Ni -10.328 5.485 47.875", "Ni -10.320 2.134 50.324", "Ni -10.656 2.715 52.898", "Ni -10.664 6.065 50.392", "Si -11.441 0.752 48.752", "Si -8.556 5.743 49.485", "Si -9.540 0.784 52.013", "Si -0.879 2.451 51.316", "Ni -10.326 5.479 52.964", "Ni -1.665 0.483 45.300", "Ni -1.994 1.059 47.811", "Ni -1.994 4.394 45.349", "Si -2.777 5.754 43.705", "Si -11.447 4.078 44.387", "Si -0.879 5.786 46.934", "Si -3.767 0.790 46.238", "Ni -1.670 3.816 47.879", "Ni -1.658 0.466 50.318", "Ni -1.994 1.048 52.898", "Ni -2.004 4.398 50.392", "Si -2.787 5.749 48.751", "Si -11.443 4.078 49.483", "Si -0.879 5.785 52.013", "Si -3.766 0.784 51.316", "Ni -1.665 3.812 52.964"]}, "notes_on_the_results": {"warnings": ["In r²SCAN a site about halfway to the interior of Si differs from the like site there by −0.23 eV, so that reference depends on its depth or its neighbours."]}, "run_times": ["r²SCAN relaxation in our DFT code, 24 runs (226 atoms): 306 to 667 s each on 16 vCPUs (AMD EPYC).", "search of the dopant's sites with the learned potential PET-MAD (226 atoms): 805 s on 16 vCPUs (Intel Xeon).", "r²SCAN single point in our DFT code, 27 runs (2 to 226 atoms): 3 to 831 s each on 16 vCPUs (AMD EPYC).", "HSE06 single point in our DFT code, 6 runs (226 atoms): 398 to 502 s each on 32 vCPUs (AMD EPYC).", "HSE06 single point in our DFT code, 6 runs (226 atoms): 383 to 527 s each on 16 vCPUs (AMD EPYC).", "r²SCAN relaxation in our DFT code, 4 runs (452 atoms): 624 to 939 s each on 32 vCPUs (AMD EPYC).", "r²SCAN single point in our DFT code, 4 runs (452 atoms): 353 to 725 s each on 32 vCPUs (AMD EPYC).", "r²SCAN band edges of a bulk crystal in our DFT code, 2 runs (2 atoms): 5 s each on 16 vCPUs (AMD EPYC).", "HSE06 band edges of a bulk crystal in our DFT code (2 atoms): 7 s on 16 vCPUs (AMD EPYC)."]}